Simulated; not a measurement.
{"film": "amorphous In–Ga oxide (In:Ga = 1:5)", "defect": "one added H", "method": "Plane-wave PAW DFT in VASP 6.6.1, with the potentials In_d, Ga_d_GW, Zn, O and H, at 450 eV, in a periodic amorphous cell of about 72 metal atoms, made self-consistent at the one k-point (¼, ¼, ¼). Each run begins with a rough one in PBEsol, which in a charged cell gives a BRMIX warning, as it starts from neutral atoms. Every run is a single point at a structure that r²SCAN relaxed in our DFT code, in a cell that a learned potential had quenched. A defect's structure is a minimum from a search about one site. It needn't be the lowest there, nor its charge the stable one. The cell has one defect for about 100 O, and a uniform background cancels any charge. Its O are matched to the perfect film's by the least movement, which also names any vacant site, and a distance from the defect is from the nearest of that site and its H. r²SCAN and LAK are meta-GGAs, and HSE06 is a screened hybrid. A quadrupole coupling, as NMR sees it, is C_Q = eQV_zz/h, where V_zz is the largest principal value in size of the electric field gradient at the nucleus, with the atoms at rest and no spin. η is that tensor's asymmetry, from 0 to 1, and near 1 the sign of C_Q means little. Q is 2.85783 for ²H, −25.58 for ¹⁷O, 772 for ¹¹⁵In, 107 for ⁷¹Ga and 122 for ⁶⁷Zn, in mb (Pyykkö, Mol. Phys. 116, 1328, 2018), the last good to 8%. The cores are frozen, so their polarisation is left out. The atoms described are any H, any hydroxyl's O, the nearest metal to any H on metal and, where electrons are trapped, the nearby metal or pair of metals whose spheres gain most s electrons in r²SCAN. Beside an H, those must also match the metals that hold the electrons in our DFT code. If that leaves no O or no metal, the most changed one is added, which is that within 4 Å whose 1s level the defect moves most, up or down. In, Ga and Zn count as bonded to O within 2.65, 2.35 and 2.5 Å, and to H within 2.45, 2.2 and 2.25, and H to O within 1.3.", "film's_making": "The film is modelled by 8 cubic, periodic and stoichiometric cells of 180 atoms, with no surface and no hydrogen of their own. A learned potential cooled each from a melt, at 10 K/ps from 1,900 to 700 K, at no pressure. r²SCAN relaxed the cells to zero pressure, though a cube keeps a shear stress of about 1 GPa, and aged them: it put a vacancy (neutral, and +2) or a proton at each O, or a hydride beside each metal atom, relaxed, undid that and relaxed again, and kept any form that was over 0.04 eV lower with no O–O or metal–metal bond. A wider search can still find lower ones. A sputtered or ALD film isn't made so, and its structure may differ.", "known_errors": "Against PySCF's r²SCAN with all electrons in 11 small molecules, the gradients at In, Ga and Zn were on average 10 to 12% too small with the usual potentials, and 2 to 4% with semicore ones, which free the next s and p shells. With either they were about 4% too small at O, and 3% too large at H. In four cells of amorphous InGaZnO₄, semicore potentials raised In's by 10%, Ga's by 9% and Zn's by 4%. No value here is corrected for that. In five defects' cells with the usual potentials, a cutoff of 600 eV or four k-points moved an element's in r²SCAN by under 1% on average. No larger cell was tried, and no second code has repeated a film.", "lab_check": "Against seven measured couplings of Zn, Ga and O in crystalline oxides and hydroxides, r²SCAN's median miss was 20%, which misses our bar of 15%, LAK's 20% and HSE06's 18%. r²SCAN's were 20 to 26% too small at three Ga, 43% at the one Zn, and up to 17% too large at three O. With semicore potentials, which we tried afterwards, its median miss was 18%. We found none at In or H, or in a film.", "series": "Quadrupole couplings: added H atoms in amorphous In–Ga oxide (In:Ga = 1:5)", "cell": {"name": "cell 2, site 98, from a later search", "atoms_with_no_defect": "In12 Ga60 O108", "side_Å": 12.98, "film's_density_g/cm³": 5.5}, "charge": "+1", "hydrogen_is": "a hydroxyl", "atoms_within_4_Å_of_the_defect_or_described_below,_by_their_numbers_in_this_cell,_xyz_in_Å": "H 180: 0.00 0.00 0.00; O 179: 0.05 0.28 -0.99; O 119: 0.01 -0.14 1.51; Ga 41: 0.88 1.92 -0.95; Ga 17: -1.23 -0.65 -2.02; O 152: -2.08 -1.43 -0.27; In 11: -1.93 -0.84 1.90; Ga 47: 1.49 -0.99 2.21; O 166: 0.86 2.71 0.77; O 98: 2.51 -0.07 -1.75; O 151: -2.89 0.85 0.97; O 121: -0.47 -2.43 -2.10; O 81: 2.98 -0.56 1.19; In 5: 0.23 1.91 2.66; O 87: -2.66 0.58 -1.94; O 159: -0.52 3.08 -1.33; Ga 38: 3.18 -1.34 -0.51; O 82: 2.11 -2.81 0.11; Ga 50: -3.49 -0.14 -0.45; O 143: 1.88 0.57 3.35; In 4: -1.63 -3.57 -0.77", "about_this_form": ["The film doesn't go back once this defect is undone, so its changes include a lasting rearrangement."], "nuclei": [{"nucleus": "²H of atom 180", "is": "a hydroxyl's H", "neighbours_(and_how_many_O_each_metal_has)": "nearest O at 1.027 and 1.52 Å; its O has Ga at 1.84 Å (4 O), Ga at 1.89 Å (5 O)", "C_Q_MHz": {"r²SCAN": 0.14, "LAK": 0.136, "HSE06": 0.139}, "η": {"r²SCAN": 0.2, "LAK": 0.21, "HSE06": 0.2}}, {"nucleus": "¹⁷O of atom 179", "is": "a hydroxyl's O", "neighbours_(and_how_many_O_each_metal_has)": "Ga at 1.84 Å (4 O), Ga at 1.89 Å (5 O); H at 1.027 Å", "from_the_defect_Å": 1.03, "in_the_perfect_film": "Ga at 1.85 Å (4 O), Ga at 1.91 Å (5 O), Ga at 1.97 Å (4 O)", "moved_from_there_Å": 0.51, "in_the_perfect_film_in_r²SCAN": {"C_Q_MHz": 7.4, "η": 0.16}, "C_Q_MHz": {"r²SCAN": 8.18, "LAK": 7.94, "HSE06": 8.31}, "η": {"r²SCAN": 0.05, "LAK": 0.12, "HSE06": 0.03}}, {"nucleus": "¹¹⁵In of atom 5", "is": "the most changed metal within 4 Å", "neighbours": "O at 2.11, 2.14, 2.16, 2.24, 2.34 and 2.36 Å; nearest metal Ga at 3.14 Å", "from_the_defect_Å": 3.28, "in_the_perfect_film": "O at 2.07, 2.13, 2.16, 2.24, 2.24 and 2.39 Å; nearest metal Ga at 3.08 Å", "moved_from_there_Å": 0.06, "in_the_perfect_film_in_r²SCAN": {"C_Q_MHz": 244, "η": 0.86}, "C_Q_MHz": {"r²SCAN": 248, "LAK": 246, "HSE06": 259}, "η": {"r²SCAN": 0.76, "LAK": 0.77, "HSE06": 0.79}}], "other_atoms_within_4_Å": {"columns": "the atom (and its neighbours), its distance from the defect in Å, C_Q in MHz in the perfect film in r²SCAN, the same here in r²SCAN, LAK and HSE06, and η here in r²SCAN", "rows": ["O 119 (In2Ga) 1.52 4.75 -3.18 -3.05 -3.26 0.78", "Ga 41 (4 O) 2.32 11.8 -16.3 -16.4 -16.8 0.53", "Ga 17 (5 O) 2.45 15.7 18.6 18.7 19.2 0.68", "O 152 (In2Ga2) 2.54 2.95 3.41 3.30 3.52 0.24", "In 11 (6 O) 2.84 201 228 226 237 0.26", "Ga 47 (4 O, was 5 O) 2.85 -20.1 27.5 27.6 28.3 0.70", "O 166 (InGa2) 2.94 5.27 5.41 5.07 5.59 0.46", "O 98 (Ga3) 3.06 7.00 4.84 4.69 4.90 0.70", "O 151 (InGa2) 3.17 6.04 6.17 5.77 6.37 0.73", "O 121 (InGa2) 3.24 3.01 3.16 2.81 3.42 0.64", "O 81 (InGa2) 3.25 4.31 4.38 4.03 4.62 0.54", "O 87 (Ga3) 3.35 3.95 3.40 3.17 3.54 0.46", "O 159 (Ga3) 3.39 3.92 4.02 3.73 4.18 0.67", "Ga 38 (5 O, was 4 O) 3.49 18.4 22.8 22.9 23.6 0.37", "O 82 (InGa2) 3.52 5.45 4.22 3.94 4.37 0.28", "Ga 50 (4 O) 3.52 21.8 17.7 17.9 18.3 0.79", "O 143 (In2Ga2) 3.89 -3.06 2.73 2.62 -2.76 0.96", "In 4 (6 O) 4.00 216 212 209 223 0.82"]}, "run_times": ["r²SCAN ground state, with core levels and field gradients, in VASP, 2 runs (180 to 181 atoms): 622 to 679 s each on 16 vCPUs (AMD EPYC, Intel Xeon).", "LAK ground state, with core levels and field gradients, in VASP (181 atoms): 778 s on 16 vCPUs (Intel Xeon).", "HSE06 ground state, with core levels and field gradients, in VASP (181 atoms): 3,128 s on 16 vCPUs (AMD EPYC)."]}